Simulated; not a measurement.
{"property": "capture of carriers at a defect's level", "host": "diamond", "formula": "C", "space_group": "Fd-3m", "defect": "Pd on a site of C", "symbol": "Pd_C", "level": "(-1/-2)", "series": ["Capture at the levels of Pd_C in diamond", "Capture at the (-1/-2) level of Pd_C in diamond, alone and with a neighbouring defect", "Capture at the (-1/-2) level of defects on a site of C in diamond", "Capture at the (-1/-2) level of Pd on a group-IV site, in several hosts"], "method": "Every value is calculated by DFT, and not measured, in our plane-wave PAW DFT code. Each is under its method's name: the screened hybrid HSE06; DD-r²SCAN, which is r²SCAN with a share of 1/ε∞ = 0.173 of unscreened exact exchange; the middle-range hybrid HISS; or plain r²SCAN, whose gap is too narrow. The cell has 216 sites, on r²SCAN's lattice, with a shifted 2×2×2 k-mesh and smooth cutoffs centred on 390 eV (HSE06, DD-r²SCAN, HISS and r²SCAN). Each charge's start came from a search of many sites, shapes and spins in r²SCAN and HSE06. HSE06 relaxed those starts. To find two states that a downhill path joins, one charge's structure is then given the other charge and relaxed. Each method relaxed both states at those spins, and followed each along the line through the minima, with closed shells kept unpolarised. Lower electronic states were searched for at both minima's structures, and not at the other points. The points take a looser SCF tolerance than the default, which moved a test's energy by under 0.2 meV. Where the carrier leaves its orbital on the defect, the difference of the two curves is extended as a straight line. Levels have Kumagai and Oba's correction (Phys. Rev. B 89, 195205), and count from that method's own band edges. Cross-sections follow Alkauskas, Yan and Van de Walle (Phys. Rev. B 90, 075202), on each method's anharmonic curves. All take HSE06's electron–phonon coupling with the bands within 26 meV of the edge, uncorrected for the cell's charge, and a point charge's Sommerfeld factor at HSE06's harmonic mean mass. That analysis is by our own code. There is no spin–orbit coupling, dispersion term, vibrational entropy or narrowing of the gap by vibrations.", "lab_check": {"result": "This kind missed most of the marks that were set before it was compared with measurements. Only its levels passed. The figures are HSE06's, mostly for Si, Ge and GaN, and no gate oxide or silicon nitride was checked.", "levels": "Passed in HSE06 and DD-r²SCAN, and missed in the other two. 55 of 57 were found, and missed by 0.13 eV on average (10% of the gap), and by up to 0.67. DD-r²SCAN's missed by 0.13, HISS's by 0.18 and r²SCAN's by 0.28. Differences within a host missed by 0.14 eV, which is 90% of their mean size, though those over 0.2 eV had the right sign in 93% of pairs. The only three in oxides (Ga₂O₃ and ZnO) were all about 0.4 eV too shallow (34 to 71% of their depth). HSE06's gaps of GaN and AlN are 8% too narrow, and the other hybrids' 5 to 16% too wide. Oxides' gaps may be further off.", "relaxation_energies": "Missed. 20 were too large by 0.17 eV on average (53% of the measured mean), as an offset and not a factor, and the other hybrids' were larger still. In GaN about 0.07 eV of that comes from how the measured ones are defined. Changes within a host were good to 28%, and those over 0.1 eV had the right sign in 96% of pairs. Ten phonon energies were 37% too low, largely as they leave out the ions beyond the cell.", "light": "Missed. All 16 energies were too low, by 0.45 eV on average (17%; DD-r²SCAN's missed by 12% and HISS's by 11%) and by up to 1.3 in ZnO, though changes over 0.2 eV within a host all had the right sign. Ten widths in GaN were within 11% on average, but their order was unreliable.", "cross_sections": "Missed badly. 30 of 44 got a value. The 16 that release under three times their relaxation energy were off by a median factor of 10, and by up to 10⁵. The other 14 were off by a median factor of about 6,000, and by up to 10¹⁰ or more, nearly all too low, as were all 7 at attractive centres.", "barriers": "Missed. The cross-sections' own had a value for only 11, which missed by 0.02 eV on average, or as much as their size. Of the 16 classical barriers on the curves, 8 were under 0.1 eV, and the rest were 0.12 to 2.3 eV. So a high barrier or a small cross-section here doesn't show that the real capture is slow."}, "known_error": "A random sample, of 69 levels of 25 defects, was repeated in HSE06 in a cell about twice as large, at one k-point. In gaps over 2 eV the levels moved by 0.3% of the gap on average, the relaxation energies by 1.5% of their mean and the barriers by 5% of theirs. In narrower gaps those were 1.3%, 7% and 27%, the last mostly in a few cases. Cross-sections typically moved under twofold, but at worst by over 10⁵ (in Ge). By the later, fuller set of those repeats, about one in nine distances between the minima, and one in seven Huang–Rhys factors, moved by 10% or more. Searching 26 crossings in all coordinates changed their barriers by about 20% of their mean, and lowered 5 by over 0.1 eV. In a small cell, VASP's HSE06 repeated 172 sums of the two relaxation energies to 0.3% of their mean in the wider gaps, and to 0.5% in the narrower. In one more it ended in another electronic state, and was 55% higher. A barrier that rests on an extended curve is rough. Searching 47 defects again, with three times the random moves, found a state that was over 0.1 eV lower at 5 of their 154 stable charges (3%), all in oxides.", "definitions": "Q is the mass-weighted distance along the straight line from the higher charge's minimum (x = 0) to the lower's (x = 1). A charge's relaxation energy is its energy at the other's structure above its own minimum. Its phonon energy is from the cell's curvature along Q about that minimum, and its Huang–Rhys factor counts the phonons in its relaxation. A barrier on the curves is the least classical energy at which the two states meet, with the carrier at its band's edge. Tunnelling or a crossing off the line can make a real activation energy far lower, and a repulsive centre's field adds to it. Marcus's is (released − λ)²/4λ, for the mean relaxation energy λ, where the two are within twofold. A capture is inverted if it releases more than the final charge's relaxation energy. Light's energies are vertical ones, between the level and that band's edge. They're given where they lie in the gap and both charges keep the carrier on the defect, and don't show that it glows. A width is at half height, for a Gaussian. It takes one vibration along the line for all those in the cell, and so is narrower than they would give wherever soft and stiff ones both take part. A cross-section is for direct capture by many phonons alone, into one final structure, and is the coefficient over √(3kT/m), with the density-of-states mass. It leaves out capture through excited or hydrogen-like states, other vibrations, Auger capture and light, so a real one can be far larger. The carrier is taken to be in its band, though many oxides trap holes by themselves. A host's atom between the sites, with an empty site beside it, has sometimes just swung aside by about 1 Å, with its bonds whole. A small v is a vacancy.", "notes_with_values_in_HSE06_unless_they_name_another_method": ["Some of these results are doubtful; see the notes after them."], "band_gap_eV": {"HSE06": 5.29, "DD-r²SCAN": 5.59, "HISS": 6.02, "r²SCAN": 4.36}, "level_above_valence_band_eV": {"HSE06": 5.12, "DD-r²SCAN": 5.33, "HISS": 5.6, "r²SCAN": 4.6}, "distance_between_the_minima_u½Å": {"HSE06": 1.24, "DD-r²SCAN": 1.05, "HISS": 1.07, "r²SCAN": 1.16}, "longest_move_of_an_atom_Å": {"HSE06": 0.1, "DD-r²SCAN": 0.1, "HISS": 0.1, "r²SCAN": 0.1}, "states": [{"charge": -1, "net_spin_μB": 3, "structure_in_HSE06": "One Pd lies on a 4-fold site of C, with 12 C at 1.87 to 2.58 Å. Only an atom's twelve nearest neighbours are counted, and others may be as near as the last.", "relaxation_energy_eV": {"HSE06": 0.2, "DD-r²SCAN": 0.17, "HISS": 0.18, "r²SCAN": 0.18}, "phonon_energy_meV": {"HSE06": 33, "DD-r²SCAN": 36, "HISS": 37, "r²SCAN": 33}, "Huang_Rhys_factor": {"HSE06": 6.2, "DD-r²SCAN": 4.7, "HISS": 4.9, "r²SCAN": 5.5}}, {"charge": -2, "net_spin_μB": 2, "structure_in_HSE06": "One Pd lies on a 4-fold site of C, with 10 C at 1.87 to 2.56 Å.", "relaxation_energy_eV": {"HSE06": 0.18, "DD-r²SCAN": 0.18, "HISS": 0.2, "r²SCAN": 0.12}, "phonon_energy_meV": {"HSE06": 32, "DD-r²SCAN": 37, "HISS": 39, "r²SCAN": 31}, "Huang_Rhys_factor": {"HSE06": 5.4, "DD-r²SCAN": 4.7, "HISS": 5.1, "r²SCAN": 3.7}}], "electron_capture": {"reaction": "Pd_C(-1) + e⁻ → Pd_C(-2)", "centre": "repulsive", "energy_released_eV": {"HSE06": 0.17, "DD-r²SCAN": 0.26, "HISS": 0.42, "r²SCAN": -0.25}, "barrier_rests_on_an_extended_curve_in": "DD-r²SCAN and HISS", "barrier_on_the_curves_eV": {"HSE06": 0.0, "DD-r²SCAN": 0.01, "HISS": 0.06}, "Marcus's_barrier_eV": {"HSE06": 0.0, "DD-r²SCAN": 0.01, "HISS": 0.07, "r²SCAN": 0.26}, "emitted_light_eV": {"DD-r²SCAN": 0.08, "HISS": 0.22}, "absorbed_light_that_frees_the_carrier_eV": {"HSE06": 0.38, "DD-r²SCAN": 0.42, "HISS": 0.6}, "direct_multiphonon_cross_section_at_300_K_cm²": {"HSE06": 2.1e-19, "DD-r²SCAN": 1.5e-19, "HISS": 4.8e-20}, "its_range_among_the_hybrids_in_decades": 0.6, "in_HSE06": {"coupling_eV_per_u½Å": 0.0086, "coupling_taken_at": "Pd_C(-2)", "Sommerfeld_factor_at_300_K": 0.00065, "coefficient_at_300_K_cm³_per_s": 3.5e-12, "cross_section_cm²": {"150 K": 2.8e-20, "450 K": 4.9e-19}, "its_activation_energy_near_300_K_eV": 0.06}}, "hole_capture": {"reaction": "Pd_C(-2) + h⁺ → Pd_C(-1)", "centre": "attractive", "energy_released_eV": {"HSE06": 5.12, "DD-r²SCAN": 5.33, "HISS": 5.6, "r²SCAN": 4.6}, "barrier_rests_on_an_extended_curve_in": "HSE06 and r²SCAN", "barrier_on_the_curves_eV": {"HSE06": "over 2.5", "DD-r²SCAN": "over 2.5", "HISS": "over 2.5", "r²SCAN": "over 2.5"}, "Marcus's_barrier_eV": {"HSE06": "over 2.5", "DD-r²SCAN": "over 2.5", "HISS": "over 2.5", "r²SCAN": "over 2.5"}, "emitted_light_eV": {"HSE06": 4.92, "DD-r²SCAN": 5.16, "HISS": 5.42}, "its_width_at_0_K_eV": {"HSE06": 0.2, "DD-r²SCAN": 0.18, "HISS": 0.18}, "absorbed_light_that_frees_the_carrier_eV": {"DD-r²SCAN": 5.51, "HISS": 5.8}, "doubts_on_the_cross_section": "In HSE06 the capture releases over three times its relaxation energy, where one vibration gives far too little, and other routes usually take over. An attractive centre often captures much faster through its hydrogen-like states.", "direct_multiphonon_cross_section_at_300_K_cm²": {"HSE06": "under 1e-24", "DD-r²SCAN": "under 1e-24", "HISS": "under 1e-24", "r²SCAN": "under 1e-24"}, "in_HSE06": {"coupling_eV_per_u½Å": 0.011, "coupling_taken_at": "Pd_C(-1)", "Sommerfeld_factor_at_300_K": 32.0}}, "agreement_between_methods": {"the_level_lies": {"in the gap's upper half": "HSE06, DD-r²SCAN and HISS", "outside the gap": "r²SCAN"}, "the_lower_barrier_on_the_curves_is": {"the electron's": "HSE06, DD-r²SCAN, HISS and r²SCAN"}, "the_electron's_capture_is": {"not inverted": "HSE06 and r²SCAN", "inverted": "DD-r²SCAN and HISS"}, "the_hole's_capture_is": {"inverted": "HSE06, DD-r²SCAN, HISS and r²SCAN"}, "range_of_λ_among_the_hybrids_as_percent_of_its_mean": 9}, "atoms_in_HSE06": {"orbital_that_takes_the_carrier": "By Löwdin's projections at x = 0.5 and one k-point, which can make like atoms differ, it has 25% on Pd1 (mostly d), 24% on C2 (mostly p) and 22% on C4 (mostly p), and 4% on the half of the atoms that is furthest from the defect.", "columns": "atom | place at x = 0, in Å from the defect's middle | move to x = 1, in Å | moments at x = 0 and 1, in μB", "nearest_atoms": ["Pd1 | 0.00 0.00 0.00 | 0.00 0.10 0.00 | 0.92 0.66", "C1 | -1.08 -1.08 1.08 | 0.03 0.02 -0.03 | 0.24 0.20", "C2 | -1.08 1.08 -1.08 | -0.05 -0.01 -0.05 | 0.24 0.10", "C3 | 1.08 -1.08 -1.08 | -0.03 0.02 0.03 | 0.24 0.20", "C4 | 1.08 1.08 1.08 | 0.05 -0.01 0.05 | 0.24 0.10", "C5 | -1.82 1.82 -0.02 | -0.01 -0.01 -0.01 | 0.03 0.02", "C6 | 0.02 1.82 1.82 | 0.01 -0.02 0.01 | 0.03 0.02", "C7 | 1.82 1.82 0.02 | 0.01 -0.02 0.01 | 0.03 0.02", "C8 | -0.02 1.82 -1.82 | -0.01 -0.01 -0.01 | 0.03 0.02", "C9 | -0.02 -1.82 1.82 | 0.00 0.01 -0.01 | 0.03 0.02", "C10 | 1.82 -1.82 -0.02 | -0.01 0.01 0.00 | 0.03 0.02"]}, "curves_in_HSE06": {"columns": "x | Q in u½Å | the cell's energy in eV above its own minimum, of Pd_C(-1) | of Pd_C(-2). Brackets mark a point that the curve leaves out, as one charge's electrons are changing their state there or before it, and a dash one that wasn't obtained.", "points": ["-3.58 | -4.43 | 2.607 | –", "-2.65 | -3.28 | 1.409 | –", "-1.75 | -2.16 | 0.603 | –", "-0.84 | -1.03 | 0.137 | (0.162)", "0.00 | 0.00 | 0.000 | 0.175", "0.25 | 0.31 | 0.013 | 0.100", "0.50 | 0.62 | 0.050 | 0.045", "0.75 | 0.93 | 0.114 | 0.012", "1.00 | 1.24 | 0.205 | 0.000", "1.87 | 2.31 | 0.739 | 0.156", "2.68 | 3.32 | 1.563 | 0.627", "3.45 | 4.27 | 2.643 | 1.421", "4.23 | 5.24 | (4.017) | 2.617"]}, "host_crystal": {"primitive_cell_Å": ["0.0000 1.7799 -1.7799", "-1.7799 -1.7799 0.0000", "0.0000 1.7799 1.7799"], "supercell_matrix": [[-3, 0, 3], [-3, 0, -3], [-3, -6, -3]], "nearest_image_Å": 10.7, "means_over_directions_in_r²SCAN": {"optical_permittivity": 5.78, "static_permittivity": 5.78}, "masses_of_one_band_and_valley_in_HSE06": {"electron": {"density_of_states": 0.48, "harmonic_mean": 0.37}, "hole": {"density_of_states": 0.61, "harmonic_mean": 0.33}}}, "notes_on_the_results": {"notes_with_values_in_HSE06_unless_they_name_another_method": ["In r²SCAN the level lies outside the gap, so one of the two charges would give up its carrier to a band.", "In r²SCAN the carrier changes its orbital on the defect between the minima. The curves keep to one orbital, so barriers beyond that change are less sure."]}, "run_times": ["HSE06 relaxation and search for lower electronic states in our DFT code, 3 runs (216 atoms): 28 to 46 s each on one H100.", "HSE06 in our DFT code: both charges' relaxations, the points of both curves, and the searches for lower electronic states (216 atoms): 239 s on one H100.", "HSE06 relaxation of the perfect supercell, and band edges in the primitive cell, in our DFT code (216 atoms): 9 s on one H200.", "HSE06 electron–phonon couplings with the band edges in our DFT code (216 atoms): 142 s on one H100.", "DD-r²SCAN in our DFT code: both charges' relaxations, the points of both curves, and the searches for lower electronic states (216 atoms): 286 s on one H100.", "DD-r²SCAN relaxation of the perfect supercell, and band edges in the primitive cell, in our DFT code (216 atoms): 15 s on one H200.", "HISS in our DFT code: both charges' relaxations, the points of both curves, and the searches for lower electronic states (216 atoms): 294 s on one H100.", "HISS relaxation of the perfect supercell, and band edges in the primitive cell, in our DFT code (216 atoms): 27 s on one H200.", "r²SCAN in our DFT code: both charges' relaxations, the points of both curves, and the searches for lower electronic states (216 atoms): 2,007 s on 32 vCPUs (Intel Xeon).", "r²SCAN relaxation of the perfect supercell, and band edges in the primitive cell, in our DFT code (216 atoms): 27 s on 32 vCPUs (Intel Xeon)."]}